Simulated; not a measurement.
{"property": "core-level binding energies and their shifts (XPS)", "surface": "bare wurtzite ZnO(10-10)", "species": "What this step leaves on the surface.", "step": "Dissociative adsorption, on bare wurtzite ZnO(10-10): SiH₂(NEt₂)₂ dissociates at its bond to NEt₂", "equation": "SiH₂(NEt₂)₂ → SiH₂(NEt₂)* + NEt₂*", "notation": "A star marks what is bound to the surface. NEt₂ is diethylamido.", "molecules": ["SiH₂(NEt₂)₂, bis(diethylamino)silane (BDEAS)"], "structure_from": "r²SCAN+rVV10 in our DFT code relaxed it, after a search with a learned potential. In that functional the step's energy is -2.31 eV, where a negative one is downhill. That doesn't show that the step occurs, and the product may have lower forms.", "series": ["Core levels after a step on several surfaces: SiH₂(NEt₂)₂ dissociates at its bond to NEt₂, changing the surface", "Core levels after a step on bare wurtzite ZnO(10-10): SiH₂L₂ dissociates at its bond to L, changing the ligand L"], "slab": "The slab was cut from the bulk crystal, with 4 bilayers, of which the lowest 2 are held. Its back is bare and relaxed. Here its cell has 64 Zn, 64 O, Si, 22 H, 8 C and 2 N in all, on 1.34 nm², which makes 0.75 of the added species per nm².", "definition": "A binding energy is the energy that takes one electron out of that atom's core shell, with the other electrons relaxed and the nuclei held, as in the main line of an X-ray photoelectron spectrum (XPS). It counts from the clean face's vacuum level, with the substrate's own lines held where they are on the clean face, as spectra are aligned in practice. A measured spectrum counts from the sample's Fermi level, and so lies several eV lower, so it's the distances between the lines here, the substrate's included, that compare with one. A shift is this line less the other, so that a positive one is a higher binding energy. Its initial-state part is the change in the depth of the shell's Kohn–Sham level without a hole, and its final-state part is the rest, which is negative where the hole is better screened. Satellites, multiplets and vibrations are left out.", "method": "Plane-wave PAW DFT in VASP 6.6.1, in r²SCAN, HSE06 and PBEsol, all on that one structure, with a cutoff of 450 eV, real-space projectors, Gaussian smearing of 0.05 eV, the Γ point, and the Coulomb kernel cut off across the vacuum. The PAW files are Zn, O, Si_GW, H, C and N_GW. Each energy is the difference of two self-consistent total energies, with and without the hole (ΔSCF). The hole is spherical and has no spin, and the rest of the core is frozen. The runs have no spin. The electron leaves the slab. Our own classical correction turns the thin slab, with a hole in every cell, into a thick solid with one hole. It treats the hole as a charge in a layered dielectric (after Komsa and Pasquarello, Phys. Rev. Lett. 110, 095505, 2013), whose permittivity is the slab's own answer to a field in r²SCAN. With a hole the bands' fillings are held, with few or no empty bands, so VASP's warnings of too few bands and of their order are expected. The energy is minimised until a step gains under 3 meV, or for at most 16 steps (twice, if those still gain over 30), in PBEsol from the ground state's orbitals, and then in each other functional from the last one's. That aims at the state which grows out of the ground state, though where the hole pulls an empty level down, electrons can drift into it. Charges are Bader's, from critic2, and count the hole's own. They're only a rough guide to a shift, since a hole makes its atom's basin swell, and the border between two atoms of one element moves easily. So a species' gain of Bader electrons overstates what the hole draws from the slab, most of all where its atom is bonded to the surface. A bond here is a distance within about 0.4 Å of the sum of two covalent radii. For H that is 0.3 Å, so a line's fragment may be named without an H that bridges to the surface.", "scale": "The calculation gives only differences, so each functional is made to match one measured line of each element, which no shift depends on: Si 2p3/2 at 107.1 eV in SiH4 gas (our estimate from the 107.3 eV that Ozaki et al., 2016 give for Si 2p, which we take for the doublet's centre); N 1s at 405.52 eV in NH3 gas (as given by Jana and Herbert, 2023); C 1s at 290.84 eV in CH4 gas (as given by Wang and Chong, 2025); Zn 2p3/2 at 1021.8 eV from the Fermi level in zinc (as given by the X-Ray Data Booklet), with HSE06 made to match r²SCAN on ZnMe2 gas instead; O 1s at 539.9 eV in H2O gas (as given by Ozaki et al., 2016). ", "known_errors": "Our lab check was on OH, water and small molecules on oxides, half of them on TiO₂. r²SCAN missed 14 measured shifts between two lines of one element in one sample by 0.30 eV on average, or 11% of their mean size (HSE06 by 0.31 eV and PBEsol by 0.29 eV), and by 1.1 at most, and had the right sign in 14 of the 14 of 0.2 eV or more. It missed 4 distances between lines of unlike elements by 0.34 eV on average, or 0.16% (HSE06 by 0.26 eV and PBEsol by 0.53 eV), and by 0.5 at most. That met our own marks. It had no case like this one, with such a species on this sort of substrate, so these values' errors may be larger. The scale of Zn is set in a metallic crystal, and carries over to other materials less well. On such scales r²SCAN's binding energies of gases were off from measurements by -0.1 to +0.1 eV for Sn, -1.2 to -0.3 eV for Ti, -1.1 to -0.3 eV for Cr, +0.3 to +0.4 eV for Fe and +0.2 to +0.9 eV for Co (at most 0.3%), and no other element was tested. A distance between such a line and another element's has that error too, and shifts between like compounds should be surer. On the molecules by which we chose the PAW files, r²SCAN's shifts differed on average from those of all-electron PySCF, whose whole core relaxes, by 0.18 eV for Si (7%; 6 molecules; 0.11 eV in the final-state part alone), 0.04 eV for N (1%; 8 molecules; 0.02 eV in the final-state part alone), 0.05 eV for C (1%; 10 molecules; 0.03 eV in the final-state part alone), 0.14 eV for Zn (6%; 3 molecules; 0.29 eV in the final-state part alone) and 0.03 eV for O (2%; 8 molecules; 0.05 eV in the final-state part alone). In tests on a few insulators and semiconductors, a line moved by 0.03 eV on average and 0.16 at most with the holes twice as far apart, at the same coverage (21 holes, in PBEsol); by 0.03 eV on average and 0.10 at most with a thicker slab (9 holes, in PBEsol); by 0.01 eV on average and 0.08 at most with a finer k-mesh (15 holes, in PBEsol); by 0.03 eV on average and 0.13 at most with a cutoff of 600 eV and exact projectors (9 holes, in r²SCAN). Between our thin slabs of one compound, the distance of the substrate's own lines from each other varies by up to about 0.4 eV (0.7 in SrTiO₃). No shift of a surface species from a free molecule was checked against measurements, and such a one also has the error of the face's vacuum level. The lines are for this coverage, and include the field of the species in the other cells. In three PBEsol tests outside metals, a quarter of the coverage moved a line by 0.14 to 0.37 eV, or 14 to 27% of the species' change to the vacuum level. A line also depends on its structure: bonds 0.02 Å shorter moved one molecule's Hf 4f by 0.22 eV.", "substrate": {"about": "Its own lines are of a hole on one atom near the clean slab's middle, which is only 5 Å under its outermost atoms, moved by their initial-state shifts to the mean of that element's atoms there.", "binding_energy_eV": {"Zn 2p3/2": {"r²SCAN": 1026.1, "HSE06": 1026.16, "PBEsol": 1026.03}, "O 1s": {"r²SCAN": 535.47, "HSE06": 535.37, "PBEsol": 535.62}}, "electronic_permittivity_in_the_slab's_middle_in_r²SCAN": 4.6, "change_of_the_vacuum_level_from_the_clean_face's_in_r²SCAN_eV": -1.06}, "lines": [{"line": "Si 2p3/2", "atom": "Si1", "which_is": "Si in C4H12NSi, bonded to 2 H and N, and to O of the surface", "atoms_like_it_with_itself": 1, "bond_lengths_ang": {"H": [1.48, 1.48], "N": [1.78], "surface O": [1.64]}, "height_over_the_clean_face's_outermost_heavy_atom_ang": 1.6, "binding_energy_eV": {"r²SCAN": 106.92, "HSE06": 107.0, "PBEsol": 106.78}, "shifts": [{"from": "free SiH2(NEt2)2's Si bonded to 2 H and 2 N", "eV": {"r²SCAN": 0.8, "HSE06": 0.84, "PBEsol": 0.71}, "initial-state_part_in_r²SCAN_eV": 1.93, "final-state_part_in_r²SCAN_eV": -1.13}], "in_r²SCAN": {"bader_charge_without_and_with_the_hole_e": [2.88, 2.41], "species'_gain_of_bader_electrons_with_the_hole": 0.33, "correction_for_the_hole's_images_already_included_eV": 2.72}}, {"line": "N 1s", "atom": "N2", "which_is": "N in C4H10N, bonded to 2 C, and to 2 Zn of the surface", "atoms_like_it_with_itself": 1, "bond_lengths_ang": {"C": [1.48, 1.48], "surface Zn": [2.08, 2.09]}, "height_over_the_clean_face's_outermost_heavy_atom_ang": 1.7, "binding_energy_eV": {"r²SCAN": 403.13, "HSE06": 403.15, "PBEsol": 403.35}, "shifts": [{"from": "free SiH2(NEt2)2's N bonded to 2 C and Si", "eV": {"r²SCAN": -0.41, "HSE06": -0.42, "PBEsol": -0.36}, "initial-state_part_in_r²SCAN_eV": 1.37, "final-state_part_in_r²SCAN_eV": -1.78}], "in_r²SCAN": {"bader_charge_without_and_with_the_hole_e": [-1.19, -1.17], "species'_gain_of_bader_electrons_with_the_hole": 0.39, "correction_for_the_hole's_images_already_included_eV": 2.72}}, {"line": "C 1s", "atom": "C3", "which_is": "C in C4H10N, bonded to 2 H, N and C", "atoms_like_it_with_itself": 2, "bond_lengths_ang": {"H": [1.08, 1.1], "N": [1.48], "C": [1.52]}, "height_over_the_clean_face's_outermost_heavy_atom_ang": 2.2, "binding_energy_eV": {"r²SCAN": 290.19, "HSE06": 290.22, "PBEsol": 290.21}, "shifts": [{"from": "free SiH2(NEt2)2's C bonded to 2 H, N and C", "eV": {"r²SCAN": -0.97, "HSE06": -0.98, "PBEsol": -0.97}, "initial-state_part_in_r²SCAN_eV": 0.35, "final-state_part_in_r²SCAN_eV": -1.32}], "in_r²SCAN": {"bader_charge_without_and_with_the_hole_e": [0.37, -0.73], "species'_gain_of_bader_electrons_with_the_hole": 0.22, "range_of_the_like_atoms'_initial-state_shifts_from_this_one_eV": [0.0, 0.32], "correction_for_the_hole's_images_already_included_eV": 2.78}}, {"line": "N 1s", "atom": "N4", "which_is": "N in C4H12NSi, bonded to 2 C and Si, and to Zn of the surface", "atoms_like_it_with_itself": 1, "bond_lengths_ang": {"C": [1.49, 1.5], "Si": [1.78], "surface Zn": [2.11]}, "height_over_the_clean_face's_outermost_heavy_atom_ang": 1.8, "binding_energy_eV": {"r²SCAN": 404.62, "HSE06": 404.72, "PBEsol": 404.72}, "shifts": [{"from": "free SiH2(NEt2)2's N bonded to 2 C and Si", "eV": {"r²SCAN": 1.09, "HSE06": 1.15, "PBEsol": 1.02}, "initial-state_part_in_r²SCAN_eV": 2.42, "final-state_part_in_r²SCAN_eV": -1.33}], "in_r²SCAN": {"bader_charge_without_and_with_the_hole_e": [-1.49, -1.32], "species'_gain_of_bader_electrons_with_the_hole": 0.22, "correction_for_the_hole's_images_already_included_eV": 2.76}}, {"line": "C 1s", "atom": "C5", "which_is": "C in C4H12NSi, bonded to 3 H and C", "atoms_like_it_with_itself": 2, "bond_lengths_ang": {"H": [1.09, 1.09, 1.09], "C": [1.52]}, "height_over_the_clean_face's_outermost_heavy_atom_ang": 2.6, "binding_energy_eV": {"r²SCAN": 290.35, "HSE06": 290.4, "PBEsol": 290.29}, "shifts": [{"from": "free SiH2(NEt2)2's C bonded to 3 H and C", "eV": {"r²SCAN": 0.15, "HSE06": 0.19, "PBEsol": 0.06}, "initial-state_part_in_r²SCAN_eV": 1.2, "final-state_part_in_r²SCAN_eV": -1.05}], "in_r²SCAN": {"bader_charge_without_and_with_the_hole_e": [0.0, -1.13], "species'_gain_of_bader_electrons_with_the_hole": 0.12, "range_of_the_like_atoms'_initial-state_shifts_from_this_one_eV": [0.0, 0.31], "correction_for_the_hole's_images_already_included_eV": 2.84}}, {"line": "C 1s", "atom": "C6", "which_is": "C in C4H12NSi, bonded to 2 H, N and C", "atoms_like_it_with_itself": 2, "bond_lengths_ang": {"H": [1.1, 1.1], "N": [1.5], "C": [1.52]}, "height_over_the_clean_face's_outermost_heavy_atom_ang": 2.3, "binding_energy_eV": {"r²SCAN": 291.38, "HSE06": 291.46, "PBEsol": 291.3}, "shifts": [{"from": "free SiH2(NEt2)2's C bonded to 2 H, N and C", "eV": {"r²SCAN": 0.21, "HSE06": 0.26, "PBEsol": 0.12}, "initial-state_part_in_r²SCAN_eV": 1.47, "final-state_part_in_r²SCAN_eV": -1.26}], "in_r²SCAN": {"bader_charge_without_and_with_the_hole_e": [0.43, -0.75], "species'_gain_of_bader_electrons_with_the_hole": 0.15, "correction_for_the_hole's_images_already_included_eV": 2.78}}, {"line": "C 1s", "atom": "C7", "which_is": "C in C4H10N, bonded to 3 H and C", "atoms_like_it_with_itself": 2, "bond_lengths_ang": {"H": [1.09, 1.09, 1.09], "C": [1.52]}, "height_over_the_clean_face's_outermost_heavy_atom_ang": 2.8, "binding_energy_eV": {"r²SCAN": 289.8, "HSE06": 289.81, "PBEsol": 289.79}, "shifts": [{"from": "free SiH2(NEt2)2's C bonded to 3 H and C", "eV": {"r²SCAN": -0.4, "HSE06": -0.4, "PBEsol": -0.44}, "initial-state_part_in_r²SCAN_eV": 0.7, "final-state_part_in_r²SCAN_eV": -1.1}], "in_r²SCAN": {"bader_charge_without_and_with_the_hole_e": [0.02, -1.09], "species'_gain_of_bader_electrons_with_the_hole": 0.17, "range_of_the_like_atoms'_initial-state_shifts_from_this_one_eV": [0.0, 0.3], "correction_for_the_hole's_images_already_included_eV": 2.85}}, {"line": "Zn 2p3/2", "atom": "Zn8", "which_is": "surface Zn bonded to 3 O, and to N of the species", "atoms_like_it_with_itself": 2, "bond_lengths_ang": {"O": [1.93, 2.01, 2.02], "species N": [2.08]}, "height_over_the_clean_face's_outermost_heavy_atom_ang": 0.1, "binding_energy_eV": {"r²SCAN": 1026.09, "HSE06": 1026.13, "PBEsol": 1026.03}, "shifts": [{"from": "the substrate's own line", "eV": {"r²SCAN": -0.02, "HSE06": -0.03, "PBEsol": 0.0}, "initial-state_part_in_r²SCAN_eV": 0.02, "final-state_part_in_r²SCAN_eV": -0.04}], "in_r²SCAN": {"bader_charge_without_and_with_the_hole_e": [1.24, 1.79], "range_of_the_like_atoms'_initial-state_shifts_from_this_one_eV": [0.0, 0.3], "correction_for_the_hole's_images_already_included_eV": 2.55}}, {"line": "Zn 2p3/2", "atom": "Zn9", "which_is": "surface Zn bonded to 3 O, and to N of the species", "atoms_like_it_with_itself": 1, "bond_lengths_ang": {"O": [1.96, 2.01, 2.25], "species N": [2.09]}, "height_over_the_clean_face's_outermost_heavy_atom_ang": 0.3, "binding_energy_eV": {"r²SCAN": 1027.02, "HSE06": 1027.13, "PBEsol": 1026.88}, "shifts": [{"from": "the substrate's own line", "eV": {"r²SCAN": 0.92, "HSE06": 0.97, "PBEsol": 0.85}, "initial-state_part_in_r²SCAN_eV": 0.92, "final-state_part_in_r²SCAN_eV": 0.0}], "in_r²SCAN": {"bader_charge_without_and_with_the_hole_e": [1.23, 1.73], "correction_for_the_hole's_images_already_included_eV": 2.57}}, {"line": "O 1s", "atom": "O10", "which_is": "surface O bonded to 3 Zn, and to Si of the species", "atoms_like_it_with_itself": 1, "bond_lengths_ang": {"Zn": [2.08, 2.12, 2.25], "species Si": [1.64]}, "height_over_the_clean_face's_outermost_heavy_atom_ang": 0.2, "binding_energy_eV": {"r²SCAN": 536.84, "HSE06": 536.8, "PBEsol": 536.85}, "shifts": [{"from": "the substrate's own line", "eV": {"r²SCAN": 1.37, "HSE06": 1.42, "PBEsol": 1.24}, "initial-state_part_in_r²SCAN_eV": 0.88, "final-state_part_in_r²SCAN_eV": 0.49}], "in_r²SCAN": {"bader_charge_without_and_with_the_hole_e": [-1.49, -0.91], "correction_for_the_hole's_images_already_included_eV": 2.59}}], "agreement_of_the_functionals": {"shifts_whose_sign_they_agree_on": 8, "shifts_whose_sign_they_disagree_on": 0, "other_shifts_within_0.1_eV_of_zero_in_one_or_more": 2, "their_mean_span": "0.10 eV, or 16% of the shifts' mean size"}, "clean_face's_top_atoms'_binding_energies_in_r²SCAN_eV": ["O bonded to 3 Zn, 0.0 Å deep: 534.74", "Zn bonded to 3 O, 0.3 Å deep: 1026.92", "Zn bonded to 4 O, 0.8 Å deep: 1025.75", "O bonded to 4 Zn, 1.0 Å deep: 535.83"], "structure": {"about": "In Å, with z along the outward normal. The atoms with lines are numbered, and the rest of the species and the slab's nearest atoms follow.", "cell_ang": [[12.903, 0.0, 0.0], [0.0, 10.392, 0.0], [0.0, 0.0, 25.0]], "atoms": ["Si1 0.00 0.00 0.00", "N2 1.47 -3.33 0.05", "C3 1.45 -4.72 0.58", "N4 -0.74 1.61 0.19", "C5 -2.81 2.84 0.98", "C6 -2.16 1.51 0.63", "C7 2.78 -5.17 1.17", "Zn8 2.77 -2.92 -1.52", "Zn9 -0.04 -3.00 -1.36", "O10 -0.28 -0.76 -1.43", "H 1.43 0.34 0.13", "H -0.55 -0.83 1.09", "C 0.94 -2.54 2.41", "C 1.81 -2.42 1.16", "H -0.12 -2.61 2.16", "H 1.20 -3.42 3.00", "H 1.08 -1.67 3.05", "H 1.81 -1.41 0.78", "H 2.85 -2.60 1.46", "H 0.66 -4.80 1.34", "H 1.16 -5.39 -0.22", "H 3.02 -4.68 2.11", "H 3.59 -5.00 0.46", "H 2.75 -6.25 1.36", "C 0.21 2.03 2.51", "C 0.08 2.49 1.07", "H 0.71 1.06 2.58", "H -0.76 1.94 3.00", "H 0.80 2.75 3.07", "H -0.34 3.49 1.01", "H 1.07 2.56 0.61", "H -2.72 0.99 -0.16", "H -2.22 0.84 1.50", "H -2.67 3.59 0.20", "H -3.88 2.69 1.11", "H -2.42 3.24 1.92", "O 2.88 -1.00 -1.65", "O 1.27 -3.51 -2.72", "O -1.73 -3.38 -2.37", "O 4.45 -3.50 -2.47", "Zn -1.98 -0.27 -2.53", "Zn -0.41 2.45 -1.72", "Zn 1.42 -0.33 -2.61", "O -0.29 4.31 -1.72", "O -3.52 4.39 -1.73", "Zn 1.29 4.93 -2.61", "O 2.88 4.25 -1.75", "O -3.50 -0.89 -1.59", "Zn -3.55 2.58 -2.09", "O -1.96 1.68 -2.66", "O 1.20 1.63 -2.59", "Zn 4.51 4.92 -2.46", "Zn -1.88 5.01 -2.49", "Zn 4.49 -0.36 -2.42", "Zn 2.85 2.44 -2.05", "Zn 1.31 -2.87 -4.52", "Zn 4.48 -2.89 -4.40", "O -1.90 -0.93 -4.37", "Zn 6.10 -2.71 -1.96", "O 1.28 -0.90 -4.46"]}, "run_times": ["the ground state of a slab in VASP, in PBEsol and then r²SCAN and then HSE06, with its answer to a field (161 atoms): 4,406 s on 16 vCPUs (Intel Xeon).", "a core hole of a slab in VASP, in PBEsol and then r²SCAN and then HSE06, 10 runs (161 atoms): 2,577 to 4,153 s each on 16 vCPUs (AMD EPYC, Intel Xeon)."]}